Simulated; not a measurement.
{"formula": "CdZn4Se5", "space_group": "I-4m2", "property": "point defect", "of": {"defect": "N on Se's site", "site": ["Se", "4f", 0, 0.5, 0.6537]}, "method": {"name": "r²SCAN supercell at one k-point, searched from several starting structures in PBEsol, corrected for its size, and set against HSE06's band edges", "program": "VASP 6.6.1, with our DFT code for the band edges and the permittivity, and pydefect 0.10.1 for the correction", "known_error": "Twenty-four acceptors' levels were 0.26 eV from measured ones on average, and mostly too deep; formation energies were 0.5 eV off for Schottky and Frenkel pairs, nearly all in halides, and a like calculation of neutral oxygen vacancies was 0.8 eV off."}, "notes": ["Charges from +1 to −1 were calculated, in a supercell of 90 atoms whose images lie 12.2 Å apart. There, at one mean-value k-point, away from Γ, VASP relaxed twelve defect structures with PBEsol, and then, with r²SCAN, the best at each charge that the defect held. A relaxation stops, often at its first step in the second functional, once it is predicted to gain under 4 meV more in the first or 8 meV in the second, and that gain is counted. One that runs out of steps may have up to 50 meV left. The size correction (after Kumagai and Oba) uses a static permittivity of 9.6 to 9.8 by axis. Of three sites it is on the one that is lowest at a charge of −1, by 0.02 and 0.17 eV in PBEsol. Its other charges were started only there, and on another site its levels may differ.", "N₂ is taken as no richer than at 1000 K and 1 bar, and all else is at 0 K.", "Only the nearest neighbours are listed, so longer bonds may be left out.", "The remaining notes are on the crystal's structure and ground state.", "The gap in r²SCAN is typically 20 to 30% too narrow, by our tests."], "caution": "The crystal's structure or ground state is in some doubt; see the notes after the results.", "values": {"host_band_gap_eV": 2.11, "stable_charges": [0, -1], "transition_levels": [{"charges": "0/-1", "above_valence_band_eV": 0.08, "below_conduction_band_eV": 2.03, "kind": "shallow acceptor"}], "formation_energy_with_fermi_level_at_valence_band_top_eV": {"+1": 3.48, "0": 3.06, "-1": 3.14}, "formation_energy_with_fermi_level_in_mid_gap_eV": 2.08, "growth_for_these_energies": {"favours_the_defect": "most", "chemical_potentials_from_elements_at_0_K_eV": {"N": -1.03, "Se": -1.53}, "in_equilibrium_with": ["the phases into which the crystal would decompose, in its place", "elemental Cd", "N₂ gas at 1000 K and 1 bar", "solid CdSe from the Materials Project"]}}, "structure": {"cell": {"a": 4.057, "c": 28.986}, "sites": [["Cd", "2a", 0, 0, 0], ["Zn", "4e", 0, 0, 0.2019], ["Zn", "4e", 0, 0, 0.3944], ["Se", "2c", 0, 0.5, 0.25], ["Se", "4f", 0, 0.5, 0.0578], ["Se", "4f", 0, 0.5, 0.6537]], "relaxed_in": "r²SCAN", "starting_structure": "a calculated one from the Materials Project"}, "ground_state": {"method": "r²SCAN", "program": "our DFT code", "energy_above_hull_meV_per_atom": 9, "magnetic_order": "none"}, "notes_on_the_results": {"notes": ["Aligned by the mean electrostatic potential, HSE06's valence-band top lies 0.32 eV below r²SCAN's, and its conduction-band bottom 0.20 eV above r²SCAN's, whose gap is 1.59 eV with the supercell's settings. Unless it is said below, a deep level stays put while those edges move, so its depth changes by that edge's shift.", "The level (0/−1) is shallow: no deeper state of its hole was found by a search that began in PBEsol, and a hydrogen-like model with a calculated band mass of 0.55 free-electron masses binds it by roughly 0.079 eV. No positive state was found to be stable in the gap (though the crossing (+1/−1) lies only 0.17 eV inside the valence band).", "At a charge of −1, it has 4 Zn at 1.97 Å, where Se had 4 Zn at 2.46 Å.", "At a charge of +1 it or the atoms near it can rearrange, but the best such structure that was found misses being stable by 0.42 eV where it comes nearest: it has 3 Zn at 2.01 to 2.04 Å and 1 Se at 2.02 Å, where Se had 4 Zn at 2.46 Å (of which 1 Zn is now 4.20 Å away), and lies 1.1 Å off the site, and one Se atom has moved 1.0 Å towards the defect's site.", "These energies put the crystal 9 meV per atom above its competing phases of other formulas, which is within the functional's error, so it is taken as level with them, which narrows the chemical potentials' range or fixes them.", "The remaining notes are on the crystal's structure and ground state.", "Learned potentials relaxed some other structures of this formula and put them higher, and DFT didn't calculate them, so one may still be lower."]}, "run_times": {"this_property": ["Our DFT code, r²SCAN single point (10 atoms, 49 k-points): 10 s on 4 vCPUs (AMD EPYC).", "Our DFT code, HSE06 single point with band energies (10 atoms, 49 k-points, bands at 1 k-point): 58 s on 16 vCPUs (AMD EPYC).", "Our DFT code, r²SCAN single point with band energies (10 atoms, 81 k-points, bands at 4 k-points): 14 s on 4 vCPUs (AMD EPYC).", "Our DFT code, r²SCAN DFPT Γ-point phonons, permittivity and Born charges with their ground state (10 atoms, 81 k-points, 200-point k-mesh for the density and further k-points of its own for the field's response): 99 s on 16 vCPUs (AMD EPYC).", "pydefect, finite-size charge corrections, 12 runs: 2 to 3 s each on 4 vCPUs, summing to 32 s.", "Its runs, timed or not, include those on the perfect crystal, and any on an element, but not those behind its hull of competing phases."]}}